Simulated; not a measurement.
{"formula": "IrIn4S2", "space_group": "C2/m", "property": "orbital make-up of the electronic states", "method": {"name": "r²SCAN+rVV10, with Löwdin's projections of the states", "program": "our DFT code", "known_error": "In our tests on 61 crystals, our DFT code and VASP agreed within 0.05 eV on a centre and 1 point on a share nine times in ten, but another choice of orbitals often changes a share by 10 to 60% of itself, and typically moves a centre by 0.1 eV, or by 0.3 for an early metal's d and 0.7 for a metal's p."}, "notes": ["Our DFT code projects the states on free atoms' orbitals, made orthogonal by Löwdin's method, and our own script averages over energy, so counts and shares are approximate.", "A shell's centre is the mean energy of the middle 80% of its filled states, over all its element's atoms, and its marks are the means around their 10% and 90% points. Its count includes its share of the bonds, so a formally empty shell has one too.", "Energies are from the Fermi level, and states are counted down to −12 eV, or −17 for In 5s, In 5p and S 3p. A shell may have gaps between its marks, so its centre is a mean and needn't be a level. Weight in a distant band can pull a mark far out, and the centre too.", "Densities of states are of both spins, and are converged to about 5%, except beside narrow peaks and in dips. Those at the Fermi level are averaged over about 0.1 eV, so beside a steep edge they take in its tail.", "The rest of the states lies in shells that aren't named, such as most elements' outer s, or in no orbital, as between the atoms. Most metals' empty p shells aren't projected on, so their neighbours' counts and shares take in part of that weight.", "These states are calculated without spin–orbit coupling, which would split In 5p and Ir 5d."], "values": {"filled_shells": {"Ir 5d": {"electrons_per_atom": 8.2, "centre_eV": -2.28, "lower_mark_eV": -3.9, "upper_mark_eV": -1.2}, "In 5s": {"electrons_per_atom": 1.2, "centre_eV": -5.19, "lower_mark_eV": -8.5, "upper_mark_eV": -1.4}, "In 5p": {"electrons_per_atom": 1.6, "centre_eV": null, "lower_mark_eV": null, "upper_mark_eV": -1.1}, "S 3p": {"electrons_per_atom": 4.6, "centre_eV": -3.61, "lower_mark_eV": -6.3, "upper_mark_eV": -1.6}}, "states_at_the_fermi_level_per_eV_per_atom": 0.15, "mean_states_per_eV_per_atom_in_ranges_from_the_fermi_level": {"−1.5 to 0 eV": 0.36, "−0.3 to 0 eV": 0.15, "0 to 0.3 eV": 0.15, "0 to 1.5 eV": 0.18}, "shares_at_the_fermi_level_percent": {"Ir 5d": 33, "In 5p": 31, "In 5s": 21, "S 3p": 8, "the rest": 8}, "states_at_the_fermi_level_per_eV_per_atom_of_its_element": {"Ir 5d": 0.34, "In 5s": 0.056, "In 5p": 0.081, "S 3p": 0.04}}, "structure": {"cell": {"a": 11.706, "b": 3.899, "c": 7.597, "beta": 106.92}, "sites": [["Ir", "2a", 0, 0, 0], ["In", "4i", 0.119, 0, 0.3467], ["In", "4i", 0.3706, 0, 0.0773], ["S", "4i", 0.3516, 0, 0.4174]], "relaxed_in": "r²SCAN+rVV10", "starting_structure": "a calculated one from the Alexandria database"}, "ground_state": {"method": "r²SCAN+rVV10", "program": "our DFT code", "energy_above_hull_meV_per_atom": 67, "magnetic_order": "none"}, "notes_on_the_results": {"notes": ["Part of In 5p lies far down, among the s bands, which pull its lower mark down to −11.2 eV, and can pull its centre too, which comes out at −3.98 eV, so neither is given as a value.", "Within 1.5 eV of the Fermi level the density of states, per eV and atom and averaged over about 0.1 eV, is highest (0.81) at the lower end of that range. Within 1.5 eV of the Fermi level it is lowest (0.12) at −0.35 eV."]}, "run_times": {"this_property": ["Our DFT code, r²SCAN+rVV10 single point with density of states (7 atoms, 500 k-points, 2,916-point k-mesh for the density of states): 37 s on 16 vCPUs (AMD EPYC)."]}}